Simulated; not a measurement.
{"formula": "SrLaMnN4", "space_group": "P2_1/m", "property": "infrared spectrum", "method": {"name": "r²SCAN, from the harmonic vibrations at Γ and the Born charges", "program": "dft", "known_error": "In our tests of r²SCAN on 200 measured infrared and Raman lines of 41 crystals, half of the frequencies were within 1.6% and nine in ten within 7%, soft ones worst, but no intensity was compared with a measurement."}, "notes": ["By symmetry, the optical modes are 13Ag + 8Bg, seen in Raman spectra alone; and 7Au + 11Bu, seen in infrared spectra alone.", "Only a few kinds of bond are examined in naming a mode's motion, so it may also stretch others.", "The lines are at their harmonic, transverse frequencies. Stability away from Γ wasn't calculated. Intensities are areas, averaged over directions and for a mole of the formula as it's written. A relative one has the largest as 100, and is null where symmetry forbids the line. Brackets give the direction of the field that is absorbed. Only the main shares of the kinetic energy are given.", "The remaining notes are on the crystal's structure and ground state.", "The gap in r²SCAN is typically 20 to 30% too narrow, by our tests."], "caution": "Some of these results are doubtful; see the notes after them.", "values": {"infrared_active_lines": 18, "strongest_line_cm-1": 828, "its_intensity_km_per_mol": 1291, "total_intensity_km_per_mol": 5468, "highest_polar_longitudinal_frequency_cm-1": 918, "lines": [{"frequency_cm-1": 62, "symmetry": "Au (∥ b)", "relative_intensity": 6, "raman_active": false, "kinetic_energy": "La 48%, Sr 34%, N 16%", "motion": "stretches La–N"}, {"frequency_cm-1": 88, "symmetry": "Ag", "relative_intensity": null, "raman_active": true, "kinetic_energy": "Sr 48%, La 45%"}, {"frequency_cm-1": 93, "symmetry": "Bu (⊥ b)", "relative_intensity": 4, "raman_active": false, "kinetic_energy": "Sr 70%, La 23%"}, {"frequency_cm-1": 100, "symmetry": "Bg", "relative_intensity": null, "raman_active": true, "kinetic_energy": "La 87%"}, {"frequency_cm-1": 105, "symmetry": "Ag", "relative_intensity": null, "raman_active": true, "kinetic_energy": "Sr 74%, La 20%"}, {"frequency_cm-1": 114, "symmetry": "Bg", "relative_intensity": null, "raman_active": true, "kinetic_energy": "Sr 86%"}, {"frequency_cm-1": 122, "symmetry": "Ag", "relative_intensity": null, "raman_active": true, "kinetic_energy": "La 75%"}, {"frequency_cm-1": 133, "symmetry": "Au (∥ b)", "relative_intensity": 25, "raman_active": false, "kinetic_energy": "N 47%, Sr 34%, Mn 17%", "motion": "stretches La–N"}, {"frequency_cm-1": 168, "symmetry": "Ag", "relative_intensity": null, "raman_active": true, "kinetic_energy": "Sr 67%, La 32%"}, {"frequency_cm-1": 172, "symmetry": "Bu (⊥ b)", "relative_intensity": 17, "raman_active": false, "kinetic_energy": "Sr 68%, La 20%"}, {"frequency_cm-1": 183, "symmetry": "Bg", "relative_intensity": null, "raman_active": true, "kinetic_energy": "N 53%, Mn 40%", "motion": "shifts MnN₄ groups"}, {"frequency_cm-1": 203, "symmetry": "Bu (⊥ b)", "relative_intensity": 25, "raman_active": false, "kinetic_energy": "La 41%, Mn 31%, N 27%", "motion": "shifts MnN₄ groups"}, {"frequency_cm-1": 210, "symmetry": "Au (∥ b)", "relative_intensity": 8, "raman_active": false, "kinetic_energy": "N 94%", "motion": "turns MnN₄ groups"}, {"frequency_cm-1": 221, "symmetry": "Ag", "relative_intensity": null, "raman_active": true, "kinetic_energy": "Mn 56%, N 36%", "motion": "shifts MnN₄ groups"}, {"frequency_cm-1": 229, "symmetry": "Bg", "relative_intensity": null, "raman_active": true, "kinetic_energy": "N 89%", "motion": "turns MnN₄ groups"}, {"frequency_cm-1": 230, "symmetry": "Au (∥ b)", "relative_intensity": 11, "raman_active": false, "kinetic_energy": "N 85%", "motion": "turns MnN₄ groups"}, {"frequency_cm-1": 232, "symmetry": "Bu (⊥ b)", "relative_intensity": 42, "raman_active": false, "kinetic_energy": "N 33%, La 32%, Mn 27%", "motion": "shifts MnN₄ groups"}, {"frequency_cm-1": 232, "symmetry": "Ag", "relative_intensity": null, "raman_active": true, "kinetic_energy": "N 44%, Mn 36%, La 20%", "motion": "shifts MnN₄ groups"}, {"frequency_cm-1": 264, "symmetry": "Bg", "relative_intensity": null, "raman_active": true, "kinetic_energy": "N 96%", "motion": "turns MnN₄ groups"}, {"frequency_cm-1": 284, "symmetry": "Ag", "relative_intensity": null, "raman_active": true, "kinetic_energy": "N 92%", "motion": "turns MnN₄ groups"}, {"frequency_cm-1": 289, "symmetry": "Bu (⊥ b)", "relative_intensity": 0, "raman_active": false, "kinetic_energy": "N 97%", "motion": "turns MnN₄ groups"}, {"frequency_cm-1": 401, "symmetry": "Au (∥ b)", "relative_intensity": 1, "raman_active": false, "kinetic_energy": "N 99%", "motion": "bends MnN₄ groups"}, {"frequency_cm-1": 413, "symmetry": "Bg", "relative_intensity": null, "raman_active": true, "kinetic_energy": "N 97%", "motion": "bends MnN₄ groups"}, {"frequency_cm-1": 440, "symmetry": "Au (∥ b)", "relative_intensity": 4, "raman_active": false, "kinetic_energy": "N 73%, Mn 27%", "motion": "bends MnN₄ groups"}, {"frequency_cm-1": 454, "symmetry": "Ag", "relative_intensity": null, "raman_active": true, "kinetic_energy": "N 100%", "motion": "bends MnN₄ groups"}, {"frequency_cm-1": 468, "symmetry": "Bu (⊥ b)", "relative_intensity": 5, "raman_active": false, "kinetic_energy": "N 83%, Mn 17%", "motion": "bends MnN₄ groups"}, {"frequency_cm-1": 472, "symmetry": "Bg", "relative_intensity": null, "raman_active": true, "kinetic_energy": "N 83%, Mn 17%", "motion": "bends MnN₄ groups"}, {"frequency_cm-1": 487, "symmetry": "Bu (⊥ b)", "relative_intensity": 10, "raman_active": false, "kinetic_energy": "N 85%", "motion": "bends MnN₄ groups"}, {"frequency_cm-1": 501, "symmetry": "Ag", "relative_intensity": null, "raman_active": true, "kinetic_energy": "N 89%", "motion": "bends MnN₄ groups"}, {"frequency_cm-1": 522, "symmetry": "Ag", "relative_intensity": null, "raman_active": true, "kinetic_energy": "N 83%, Mn 17%", "motion": "bends MnN₄ groups"}, {"frequency_cm-1": 529, "symmetry": "Bu (⊥ b)", "relative_intensity": 5, "raman_active": false, "kinetic_energy": "N 87%", "motion": "bends MnN₄ groups"}, {"frequency_cm-1": 798, "symmetry": "Bu (⊥ b)", "relative_intensity": 62, "raman_active": false, "kinetic_energy": "N 71%, Mn 28%", "motion": "stretches Mn–N antisymmetrically"}, {"frequency_cm-1": 809, "symmetry": "Ag", "relative_intensity": null, "raman_active": true, "kinetic_energy": "N 72%, Mn 28%", "motion": "stretches Mn–N antisymmetrically"}, {"frequency_cm-1": 825, "symmetry": "Bg", "relative_intensity": null, "raman_active": true, "kinetic_energy": "N 69%, Mn 31%", "motion": "stretches Mn–N antisymmetrically"}, {"frequency_cm-1": 828, "symmetry": "Au (∥ b)", "relative_intensity": 100, "raman_active": false, "kinetic_energy": "N 70%, Mn 30%", "motion": "stretches Mn–N antisymmetrically"}, {"frequency_cm-1": 829, "symmetry": "Bu (⊥ b)", "relative_intensity": 90, "raman_active": false, "kinetic_energy": "N 75%, Mn 25%", "motion": "stretches Mn–N antisymmetrically"}, {"frequency_cm-1": 833, "symmetry": "Ag", "relative_intensity": null, "raman_active": true, "kinetic_energy": "N 72%, Mn 28%", "motion": "stretches Mn–N antisymmetrically"}, {"frequency_cm-1": 908, "symmetry": "Bu (⊥ b)", "relative_intensity": 7, "raman_active": false, "kinetic_energy": "N 97%", "motion": "stretches Mn–N"}, {"frequency_cm-1": 910, "symmetry": "Ag", "relative_intensity": null, "raman_active": true, "kinetic_energy": "N 97%", "motion": "stretches Mn–N symmetrically"}]}, "structure": {"cell": {"a": 5.777, "b": 5.438, "c": 7.274, "beta": 106.37}, "sites": [["Sr", "2e", 0.2195, 0.25, 0.4404], ["La", "2e", 0.2683, 0.25, 0.9588], ["Mn", "2e", 0.7169, 0.25, 0.7927], ["N", "2e", 0.8702, 0.25, 0.0278], ["N", "2e", 0.9188, 0.25, 0.6643], ["N", "4f", 0.4627, 0.5048, 0.2504]], "relaxed_in": "r²SCAN", "starting_structure": "a calculated one from the Alexandria database"}, "ground_state": {"method": "r²SCAN", "program": "dft", "energy_above_hull_meV_per_atom": 71, "magnetic_order": "none"}, "notes_on_the_results": {"notes": ["The second strongest line, at 829 cm⁻¹, is 90% as strong as the strongest, so a small error could make them change places.", "The Born charges, as means over directions and each element's atoms, are 2.66 for Sr, 3.69 for La, 2.28 for Mn and −2.16 for N. A line's dipole needn't follow from the mean Born charges, since their principal values run from 2.15 to 3.42 for Sr, from 2.35 to 4.66 for La, from 1.64 to 2.73 for Mn and from −3.82 to −0.96 for N."]}, "run_times": {"this_property": ["r²SCAN DFPT Γ-point phonons, permittivity and Born charges with their ground state (14 atoms, 96 k-points, further k-points of its own for the field's response): 2.0 min on 16 vCPUs (Intel Xeon)."]}}